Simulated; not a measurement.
{"formula": "Sc3IrPd2", "space_group": "Cmmm", "property": "plasma frequency and Fermi velocity", "method": {"name": "r²SCAN", "program": "The DFT code and BoltzTraP2 26.3.1", "known_error": "In our tests on 28 metals, its plasma frequencies missed the measured ones by 13% in the median and were mostly too high, most of all in the magnets Fe and FeSn, at 1.7 and 2.6 times the measured."}, "notes": ["BoltzTraP2 interpolated the bands from 1134 irreducible k-points. The sums over the Fermi surface are at 300 K, without spin–orbit coupling. The plasma frequency is Drude's, unscreened. All electrons are taken to have one mean free path λ, which isn't calculated. Correlations that make electrons heavier are left out."], "structure": {"cell": {"a": 4.613, "b": 13.837, "c": 6.552}, "sites": [["Sc", "4k", 0, 0, 0.2454], ["Sc", "8n", 0, 0.3311, 0.2432], ["Ir", "4i", 0, 0.1654, 0], ["Pd", "2b", 0.5, 0, 0], ["Pd", "2c", 0.5, 0, 0.5], ["Pd", "4j", 0, 0.1665, 0.5]], "relaxed_in": "r²SCAN", "starting_structure": "a calculated one from the Alexandria database"}, "values": {"plasma_frequency_eV": 5.25, "rms_fermi_velocity_1e5_m_per_s": 5.77, "resistivity_times_mean_free_path_1e-16_ohm_m2": 10.7, "lowest_plasma_frequency_eV": 5.15, "highest_plasma_frequency_eV": 5.34, "resistivity_times_mean_free_path_along_best_axis_1e-16_ohm_m2": 10.1, "resistivity_times_mean_free_path_along_worst_axis_1e-16_ohm_m2": 11.3}, "ground_state": {"method": "r²SCAN", "program": "dft", "energy_above_hull_meV_per_atom": 8, "magnetic_order": "none"}, "notes_on_the_results": {"notes": ["The plasma frequency is 5.34 eV along c, 5.25 along a and 5.15 along b, with a root mean square of 5.25. On their own k-mesh, these sums have 0.55 states per eV and atom at the Fermi level.", "The resistivity times λ is 10.1 × 10⁻¹⁶ Ω m² along c, 10.9 along a and 11.3 along b, with a harmonic mean of 10.7."]}, "run_times": {"this_property": ["r²SCAN single point with band energies, 8 runs (12 atoms, 192 k-points): from 9 s (bands at 72 k-points) to 45 s (bands at 320 k-points) on 16 vCPUs, summing to 2.6 min.", "BoltzTraP2, band interpolation and Boltzmann transport, 4 runs (12 atoms, 8 bands): from 6 s (72 irreducible k-points) to 13 s (1,134 irreducible k-points) on 4 vCPUs (AMD EPYC), summing to 35 s.", "Together these used 44 vCPU-minutes."]}}